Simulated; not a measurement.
{"formula": "Sc6SnBi2Te3", "space_group": "C2/m", "property": "optical response and colour of a metal", "method": {"name": "r²SCAN+rVV10", "program": "dft", "known_error": "In our tests on 21 metals, its reflectance near 633 nm missed the measured one by 4 percentage points in the median, but by 19 to 28 in copper, TiN and AuAl₂, and in an earlier test by 38 in VN."}, "notes": ["The spectrum is that of independent particles, without local fields or spin–orbit coupling. The free electrons' damping isn't calculated, but taken as 0.1 eV. The transitions between bands are smeared by 0.1 eV, and their lifetimes, which would smooth peaks and dips, are left out.", "A reflectance is a flat surface's at normal incidence, and the colour is that of its mirror reflection in daylight. They and ε are means over polarisations. The film is free-standing and has that mean ε, and the sunlight is AM1.5G. The sphere is far smaller than the wavelength, and a value for a range is a mean over photon energy.", "The lowest plasmon is taken as the first energy at which ε₁ rises through zero with an ε₂ under 2, or under 5 if that zero is sharp. The strongest peak of energy loss can lie far higher. Over 8 eV ε₁ often grazes zero, so the plasmon can be many eV wide, and another zero could have counted. Its energy hasn't been tested against measurement."], "structure": {"cell": {"a": 18.222, "b": 4.175, "c": 8.373, "beta": 103.36}, "sites": [["Sc", "4i", 0.1613, 0, 0.0817], ["Sc", "4i", 0.1671, 0, 0.5814], ["Sc", "4i", 0.4997, 0, 0.238], ["Sn", "2a", 0, 0, 0], ["Bi", "4i", 0.3335, 0, 0.6667], ["Te", "2c", 0, 0, 0.5], ["Te", "4i", 0.3316, 0, 0.1665]], "relaxed_in": "r²SCAN+rVV10", "starting_structure": "a calculated one from the Alexandria database"}, "values": {"unscreened_plasma_energy_of_free_electrons_eV": 3.54, "polarisation_of_plasmon_and_onset": "none, as they are those of the mean ε", "lowest_plasmon_eV": 15.87, "interband_onset_eV": null, "reflectance_percent": {"450 nm": 39, "550 nm": 39, "633 nm": 40, "650 nm": 40}, "permittivity_at_633_nm": {"ε1": 6.6, "ε2": 12}, "interband_ε2": {"0.5 eV": 4.5, "0.75 eV": 7.4, "1 eV": 8.9, "1.25 eV": 10, "1.5 eV": 12, "2 eV": 12, "3 eV": 11, "5 eV": 8.4}, "colour_CIELAB": {"L*": 69, "a*": 1, "b*": 1, "C*": 1}, "sunlight_absorbed_by_an_opaque_piece_percent": 58, "daylight_through_a_10_nm_film_percent": 35, "width_of_hyperbolic_range_eV": 0.0, "absorption_of_a_small_sphere_in_water_um2_per_um3": {"400 to 700 nm": 14, "700 to 1350 nm": 6.8}, "mean_interband_ε2_from_800_to_2500_nm": 8.7}, "ground_state": {"method": "r²SCAN+rVV10", "program": "dft", "energy_above_hull_meV_per_atom": 30, "magnetic_order": "none"}, "notes_on_the_results": {"notes": ["The mean ε₁ first rises through zero at 0.84 eV, but with an ε₂ of 10 that is too damped to count as a plasmon. The lowest zero that is sharp, or has little loss, is the plasmon at 15.87 eV.", "Up to 8 eV, the mean ε₂ of the transitions between bands has local peaks of 13 at 1.8 eV and 7.4 at 6.8 eV. It is already over 1 at 0.3 eV, the lowest energy that is looked at, so no onset is given. A clear window, in which it stays under 1 just above the plasmon, is looked for only where the plasmon lies under 5 eV.", "At 633 nm, depending on the polarisation, the reflectance runs from 39 to 41%, a contrast of 3 points by the unrounded values.", "Between 0.5 and 5 eV, a small sphere of it in water absorbs with its most prominent peak at 0.78 eV, where its cross-section for each volume is 8.0 μm² per μm³ and ε is −2.1 + 9.9i for the polarisation that absorbs most. By 5 eV that cross-section has risen further, to 56. The sphere's plasmon needs ε₁ near −3.5 and a small ε₂.", "From 4.50 eV to 5.09 eV, ε₁ is negative for one polarisation and positive for another, and that is the widest of several such stretches. But to count as hyperbolic it has to be larger in size than ε₂ in both, and no such range is 0.05 eV wide. Within that stretch it comes nearest at 4.93 eV, where ε is −0.64 + 8.6i along b and 0.63 + 8.3i at 33° from a."]}, "run_times": {"this_property": ["r²SCAN+rVV10 single point with independent-particle optics (12 atoms, 240 k-points, 120-point k-mesh for the optics, 197 bands, k·p interpolation between the k-points): 86 s on 16 vCPUs (AMD EPYC)."]}}